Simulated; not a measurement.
{"formula": "Ti2VO2(PO4)2", "space_group": "P2_1/c", "property": "orbital make-up of the electronic states", "method": {"name": "r²SCAN+U (U = 1.4 eV on Ti and 1 eV on V), with Löwdin's projections of the states", "program": "our DFT code", "known_error": "In our tests on eleven compounds of Cr to Ni, VASP's U, which acts on other orbitals than our DFT code's, gave the d states 1 to 9 points more of the valence edge, in one made the lowest empty state another band's, and moved the d states' centre up by up to 0.4 eV and the anion's p down by up to 0.6 in the five where those were compared, while another choice of orbitals often changes a share by 10 to 60% of itself."}, "notes": ["Our DFT code projects the states on free atoms' orbitals, made orthogonal by Löwdin's method, and our own script averages over energy, so counts and shares are approximate.", "A shell's centre is the mean energy of the middle 80% of its filled states, over all its element's atoms, and its marks are the means around their 10% and 90% points. Its count includes its share of the bonds, so a formally empty shell has one too.", "What a shell has below the lowest energy that is counted, as in the 2s bands of N, O and F, is left out, so its count can be short.", "Energies are from the valence-band top, and states are counted down to −12 eV. A shell may have gaps between its marks, so its centre is a mean and needn't be a level. Weight in a distant band can pull a mark far out, and the centre too.", "The U lowers the filled states of the shell that it acts on and raises the empty ones, so these figures depend on its size.", "The shares of the highest filled and the lowest empty state are means over any states that are degenerate with them. Those within 0.3 eV can differ, since a flatter band nearby can outweigh that state.", "The rest of the states lies in shells that aren't named, such as most elements' outer s, or in no orbital, as between the atoms. Most metals' empty p shells aren't projected on, so their neighbours' counts and shares take in part of that weight.", "The remaining notes are on the crystal's structure and ground state.", "In our tests on oxides, the gap in r²SCAN with a U missed measured ones by 0.5 eV on average, and was about as often too wide as too narrow.", "r²SCAN+U can choose the wrong magnetic order, or give one to a crystal that really has none."], "caution": "The crystal's structure or ground state is in some doubt; see the notes after the results.", "structure": {"cell": {"a": 7.377, "b": 7.442, "c": 7.334, "beta": 119.29}, "sites": [["Ti", "4e", 0.2658, 0.2239, 0.7901], ["V", "2a", 0, 0, 0], ["P", "4e", 0.2476, 0.6221, 0.9982], ["O", "4e", 0.0589, 0.7482, 0.909], ["O", "4e", 0.2224, 0.0041, 0.3201], ["O", "4e", 0.2309, 0.1621, 1.0026], ["O", "4e", 0.2598, 0.5101, 0.1786], ["O", "4e", 0.4419, 0.7374, 0.0744]], "relaxed_in": "r²SCAN+U (U = 1.4 eV on Ti and 1 eV on V)", "starting_structure": "a guess, made by putting other elements into another crystal's structure, and relaxing or resizing it with learned potentials"}, "values": {"filled_shells": {"Ti 3d": {"electrons_per_atom": 1.9, "centre_eV": -5.77, "lower_mark_eV": -9.0, "upper_mark_eV": -3.0}, "V 3d": {"electrons_per_atom": 3.4, "centre_eV": -1.09, "lower_mark_eV": -6.2, "upper_mark_eV": 0.0}, "P 3p": {"electrons_per_atom": 1.0, "centre_eV": -8.14, "lower_mark_eV": -9.0, "upper_mark_eV": -5.3}, "O 2p": {"electrons_per_atom": 5.0, "centre_eV": -5.54, "lower_mark_eV": -9.0, "upper_mark_eV": -3.4}}, "shares_within_0.3_eV_of_the_valence_band_top_percent": {"V 3d": 84, "O 2p": 7, "Ti 3d": 7, "the rest": 1}, "shares_within_0.3_eV_of_the_conduction_band_bottom_percent": {"Ti 3d": 83, "O 2p": 10, "P 3p": 2, "V 3d": 2, "the rest": 3}, "shares_of_the_highest_filled_state_percent": {"V 3d": 82, "Ti 3d": 9, "O 2p": 8, "the rest": 1}, "shares_of_the_lowest_empty_state_percent": {"Ti 3d": 84, "O 2p": 6, "P 3p": 5, "V 3d": 2, "the rest": 3}}, "ground_state": {"method": "r²SCAN+U", "program": "our DFT code", "energy_above_hull_meV_per_atom": 0, "magnetic_order": "antiferromagnetic", "kind_of_order_is_decided_in_this_method": false}, "notes_on_the_results": {"notes": ["The remaining notes are on the crystal's structure and ground state.", "The magnetic order is undecided, since the lowest states are too close to rank with confidence.", "The gap depends on the order: in r²SCAN+U and on the same k-points, another state, with a net moment of 3.0 μB per formula unit, has a gap that is 0.06 eV narrower."]}, "run_times": {"this_property": ["Our DFT code, r²SCAN+U single point with density of states (30 atoms, 100 k-points, 648-point k-mesh for the density of states, spin-polarised): 4.0 min on 16 vCPUs (AMD EPYC)."]}}